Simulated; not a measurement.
{"material": "amorphous Si₂N₂O", "defect": "Re in place of Si", "method": "These results are calculated by density functional theory, in the hybrid HSE06 unless a key names another functional. The film is modelled by 6 periodic cells, with no surface, which were chosen from 32 for a low energy, a wide gap and few dangling bonds. First the learned potential PET-MAD-S 1.6 quenched 1 from the melt at about 60 K/ps, with springs to keep hot anions from pairing; learned NEP potentials quenched 5 from the melt at about 4 K/ps and a chosen density, with springs against gas molecules, and the learned PET-MAD-S 1.6 annealed those. r²SCAN then aged each by keeping whichever of over 100 local disturbances lowered it, and r²SCAN+rVV10 relaxed it to zero stress. Plain r²SCAN then relaxed its atoms once more. Each site is a random Si atom of a cell. The film only relaxes about the defect, and isn't melted or annealed with it, so an impurity that was there during growth may be bonded otherwise. Our plane-wave PAW DFT code relaxed each charge at fixed volume and spin, first in r²SCAN (500 eV) from distorted starts and from the neighbouring charges' structures, and then in HSE06 (450 eV) from the best of those, at the k-point (¼, ¼, ¼), with Γ too for the band edges. Spin–orbit coupling and zero-point motion are left out. Charged cells have Kumagai and Oba's correction, and vertical levels that of Gake et al., both in our own code, with the film's dielectric constants from perturbation theory in r²SCAN, at Γ in one to three of its cells.", "known_error": "In our tests, mostly on vacancies, H and main-group guests in oxides and nitrides, a site's thermodynamic level in HSE06 moved by 0.05 eV in VASP at the same structures (root mean square), by 0.2 in a cell four times as large, and by 0.2 with 60% more starts, which moved a mean of six sites by 0.1. Most hardly moved, and a few by 1 eV or more. Those starts moved HSE06's vertical levels by 0.4 eV, and formation energies in both HSE06 and r²SCAN by 0.2, apart from two sites in Si₃N₄. Where we compared them, HSE06's gaps of such cells lay from about 1.5 eV under measured ones (SiO₂ and AlN) to about 1 over (Nb₂O₅), so whether a level near an edge is in a real film's gap isn't settled.", "check_against_measurements": "We found no measured level of an identified defect in an amorphous nitride. In HSE06, eleven vertical levels in amorphous oxides were 0.9 eV from measured absorption, photoemission and detrapping energies (root mean square), which misses our bar of 0.6, though an absorption also has the attraction that these leave out. The error in a change was 1.2 eV, against 2.1 for predicting none. HSE06's thermodynamic levels in two silicate glasses failed against redox potentials in melts: under 80% of pairs were in order, and changes were worse than predicting none. A melt compensates each charge and these cells don't, and the errors follow the defect's charge, by about 1 eV for each unit.", "definitions": "A level is the Fermi level at which two relaxed charges are equal in energy, whatever barrier lies between them. A vertical level keeps the atoms of its first charge, and has no attraction between electron and hole. Each method's edges are its own highest filled and lowest empty levels of the same cell with nothing added. They can be tail states, and they and the film's own traps can lie on the miscoordinated atoms that a fast quench leaves. U is the level at which a charge gains an electron less that at which it loses one. It is given only at sites where every carrier is on or beside the defect, and the spin on the Re changes in both steps with no bond between anions made or broken, so its mean needn't be the difference of the mean levels. A carrier counts as spread if under about half of it lies in a sphere of 15 atoms' volume. So small a cell can't hold a shallow, hydrogen-like state. A state with no unpaired electron is spin-restricted. Each method has its own state of each charge, which is the lowest that it found, except that one with a spread carrier has to be 0.7 eV lower to count, and one with a carrier trapped elsewhere 0.5 eV. Charges that weren't tried can be lower, as the film itself can trap further carriers. A bond is any contact within 0.45 Å of the covalent radii's sum that no third atom bridges at over 80°. Formation energies have the Fermi level at the method's own valence edge, and exchange atoms with hcp Re and Si. They leave out what the glass itself gained, where undoing the defect shows a gain. If the Re held all the change, its formal valence would be the charge plus 4.", "charges_tried": ["+2", "+1", "0", "−1"], "charges_left_out_as_too_large_for_the_cell": ["+3"], "sites": 6, "levels": [{"charges": "+2/+1", "above_valence_edge_in_hse06_ev": {"mean": 0.27, "standard_deviation": 0.32, "sites": 6}, "below_conduction_edge_in_hse06_ev": {"mean": 4.41, "standard_deviation": 0.32, "sites": 6}, "above_valence_edge_by_site_in_hse06_ev": [0.28, 0.17, -0.24, 0.28, 0.4, 0.75], "above_valence_edge_where_all_carriers_are_on_or_beside_the_defect_in_hse06_ev": {"mean": 0.28, "standard_deviation": 0.11, "sites": 3}, "above_valence_edge_in_r2scan_ev": {"mean": -0.28, "standard_deviation": 0.37, "sites": 6}, "notes_on_hse06": ["At 2 of the 6 sites a carrier lies mainly on the film's atoms beyond the defect's first neighbours at charge +2, in a trap that the film has anyway or that the defect made.", "At 1 of the 6 sites it lies below the valence edge, so charge +2 is at best metastable.", "At 1 of the 6 sites a carrier lies mainly on the film's atoms beyond the defect's first neighbours at charge +2 and +1, in a trap that the film has anyway or that the defect made."]}, {"charges": "+1/0", "above_valence_edge_in_hse06_ev": {"mean": 1.36, "standard_deviation": 0.57, "sites": 6}, "below_conduction_edge_in_hse06_ev": {"mean": 3.33, "standard_deviation": 0.39, "sites": 6}, "above_valence_edge_by_site_in_hse06_ev": [1.86, 1.59, 0.4, 1.13, 1.94, 1.24], "above_valence_edge_where_all_carriers_are_on_or_beside_the_defect_in_hse06_ev": {"mean": 1.55, "standard_deviation": 0.36, "sites": 5}, "above_valence_edge_in_r2scan_ev": {"mean": 0.78, "standard_deviation": 0.58, "sites": 6}, "notes_on_hse06": ["At 1 of the 6 sites a carrier lies mainly on the film's atoms beyond the defect's first neighbours at charge +1, in a trap that the film has anyway or that the defect made."]}, {"charges": "0/−1", "above_valence_edge_in_hse06_ev": {"mean": 2.66, "standard_deviation": 0.57, "sites": 6}, "below_conduction_edge_in_hse06_ev": {"mean": 2.02, "standard_deviation": 0.36, "sites": 6}, "above_valence_edge_by_site_in_hse06_ev": [3.63, 2.81, 1.97, 2.23, 2.65, 2.7], "above_valence_edge_in_r2scan_ev": {"mean": 2.03, "standard_deviation": 0.64, "sites": 6}}], "vertical_levels": [{"from_charge": "+2", "to_charge": "+1", "above_valence_edge_in_hse06_ev": {"mean": 1.09, "standard_deviation": 0.31, "sites": 3}, "below_conduction_edge_in_hse06_ev": {"mean": 3.73, "standard_deviation": 0.36, "sites": 3}, "above_valence_edge_by_site_in_hse06_ev": [1.12, 0.77, null, null, 1.38, null], "notes_on_hse06": ["At 3 of the 6 sites there is no value, as a carrier lay away from the defect, the orbital nearest the gap wasn't the defect's, the changed state wasn't found on it, or a calculation failed. The mean leaves such sites out."]}, {"from_charge": "+1", "to_charge": "+2", "above_valence_edge_in_hse06_ev": {"mean": -0.5, "standard_deviation": 0.04, "sites": 3}, "below_conduction_edge_in_hse06_ev": {"mean": 5.33, "standard_deviation": 0.29, "sites": 3}, "above_valence_edge_by_site_in_hse06_ev": [-0.52, -0.45, null, null, -0.54, null], "notes_on_hse06": ["At 3 of the 6 sites it lies within the valence band.", "At 3 of the 6 sites there is no value, as a carrier lay away from the defect, the orbital nearest the gap wasn't the defect's, the changed state wasn't found on it, or a calculation failed. The mean leaves such sites out."]}, {"from_charge": "+1", "to_charge": "0", "above_valence_edge_in_hse06_ev": {"mean": 2.38, "standard_deviation": 0.52, "sites": 5}, "below_conduction_edge_in_hse06_ev": {"mean": 2.4, "standard_deviation": 0.54, "sites": 5}, "above_valence_edge_by_site_in_hse06_ev": [2.51, 2.52, null, 1.81, 3.11, 1.96], "notes_on_hse06": ["At 1 of the 6 sites there is no value, as a carrier lay away from the defect, the orbital nearest the gap wasn't the defect's, the changed state wasn't found on it, or a calculation failed. The mean leaves such sites out."]}, {"from_charge": "0", "to_charge": "+1", "above_valence_edge_in_hse06_ev": {"mean": 0.56, "standard_deviation": 0.39, "sites": 5}, "below_conduction_edge_in_hse06_ev": {"mean": 4.22, "standard_deviation": 0.26, "sites": 5}, "above_valence_edge_by_site_in_hse06_ev": [1.21, 0.44, null, 0.16, 0.43, 0.54], "notes_on_hse06": ["At 1 of the 6 sites there is no value, as a carrier lay away from the defect, the orbital nearest the gap wasn't the defect's, the changed state wasn't found on it, or a calculation failed. The mean leaves such sites out."]}, {"from_charge": "0", "to_charge": "−1", "above_valence_edge_in_hse06_ev": {"mean": 3.64, "standard_deviation": 0.42, "sites": 6}, "below_conduction_edge_in_hse06_ev": {"mean": 1.05, "standard_deviation": 0.27, "sites": 6}, "above_valence_edge_by_site_in_hse06_ev": [4.31, 3.61, 3.26, 3.28, 3.95, 3.41]}, {"from_charge": "−1", "to_charge": "0", "above_valence_edge_in_hse06_ev": {"mean": 1.54, "standard_deviation": 0.91, "sites": 6}, "below_conduction_edge_in_hse06_ev": {"mean": 3.14, "standard_deviation": 0.66, "sites": 6}, "above_valence_edge_by_site_in_hse06_ev": [2.88, 1.69, 0.11, 1.19, 1.5, 1.88]}], "u_by_charge_in_hse06_ev": {"+1": {"mean": 1.51, "standard_deviation": 0.08, "sites": 3}, "0": {"mean": 1.25, "standard_deviation": 0.4, "sites": 5}}, "states_in_hse06": [{"charge": "+2", "sites_by_where_its_carriers_lie": {"on or beside the defect": 3, "some trapped elsewhere in the film": 3}, "sites_where_it_is_the_lowest_of_the_charges_tried_somewhere_in_the_gap": 5, "sites_by_unpaired_electrons": {"1": 6}, "sites_by_element_with_most_spin": {"Re": 5, "N": 1}, "the_guests_spin_and_bonds_are_of": "the 3 of these sites with no carrier elsewhere", "spin_on_the_added_Re_where_the_state_has_unpaired_electrons": {"mean": 0.72, "standard_deviation": 0.05, "sites": 3}, "bonds_of_the_added_Re": {"N": {"mean_number": 3.0, "mean_length_angstrom": 1.94}, "O": {"mean_number": 1.3, "mean_length_angstrom": 1.81}}, "formation_energy_in_r2scan_ev": {"mean": 4.81, "standard_deviation": 1.6, "sites": 6}}, {"charge": "+1", "sites_by_where_its_carriers_lie": {"on or beside the defect": 5, "some trapped elsewhere in the film": 1}, "sites_where_it_is_the_lowest_of_the_charges_tried_somewhere_in_the_gap": 6, "sites_by_unpaired_electrons": {"2": 3, "0": 3}, "sites_by_element_with_most_spin": {"Re": 3}, "the_guests_spin_and_bonds_are_of": "the 5 of these sites with no carrier elsewhere", "spin_on_the_added_Re_where_the_state_has_unpaired_electrons": {"mean": 1.45, "standard_deviation": 0.01, "sites": 2}, "bonds_of_the_added_Re": {"N": {"mean_number": 3.4, "mean_length_angstrom": 1.98}, "O": {"mean_number": 1.4, "mean_length_angstrom": 1.93}, "Si": {"mean_number": 0.2, "mean_length_angstrom": 2.6}}, "formation_energy_in_r2scan_ev": {"mean": 4.53, "standard_deviation": 1.3, "sites": 6}}, {"charge": "0", "sites_by_where_its_carriers_lie": {"on or beside the defect": 6}, "sites_where_it_is_the_lowest_of_the_charges_tried_somewhere_in_the_gap": 6, "sites_by_unpaired_electrons": {"1": 5, "3": 1}, "sites_by_element_with_most_spin": {"Re": 6}, "spin_on_the_added_Re_where_the_state_has_unpaired_electrons": {"mean": 0.99, "standard_deviation": 0.6, "sites": 6}, "bonds_of_the_added_Re": {"N": {"mean_number": 2.8, "mean_length_angstrom": 2.01}, "O": {"mean_number": 1.7, "mean_length_angstrom": 1.93}, "Si": {"mean_number": 0.2, "mean_length_angstrom": 2.5}}, "formation_energy_in_r2scan_ev": {"mean": 5.31, "standard_deviation": 1.1, "sites": 6}}, {"charge": "−1", "sites_by_where_its_carriers_lie": {"on or beside the defect": 6}, "sites_where_it_is_the_lowest_of_the_charges_tried_somewhere_in_the_gap": 6, "sites_by_unpaired_electrons": {"0": 4, "2": 2}, "sites_by_element_with_most_spin": {"Re": 2}, "spin_on_the_added_Re_where_the_state_has_unpaired_electrons": {"mean": 1.55, "standard_deviation": 0.1, "sites": 2}, "bonds_of_the_added_Re": {"N": {"mean_number": 3.2, "mean_length_angstrom": 2.06}, "O": {"mean_number": 1.5, "mean_length_angstrom": 2.0}, "Si": {"mean_number": 0.5, "mean_length_angstrom": 2.37}}, "formation_energy_in_r2scan_ev": {"mean": 7.34, "standard_deviation": 1.07, "sites": 6}}], "film": {"cells": 6, "atoms_in_a_cell": {"N": 44, "O": 22, "Si": 44}, "atoms_of_all_its_cells_by_number_of_bonds_in_r2scan": {"N": {"2": 3, "3": 257, "4": 4}, "O": {"2": 128, "3": 4}, "Si": {"4": 259, "5": 5}}, "density_in_r2scan_rvv10_g_per_cm3": 2.84, "static_dielectric_constant_in_r2scan": 6.31, "electronic_dielectric_constant_in_r2scan": 3.33, "gap_in_hse06_ev": 4.68, "gap_in_r2scan_ev": 3.73, "cells_found_to_trap_one_hole_stably_with_nothing_added_in_hse06": "6 of 6", "level_of_that_hole_above_valence_edge_in_hse06_ev": {"mean": 0.44, "standard_deviation": 0.3, "sites": 6}, "cells_found_to_trap_one_electron_stably_with_nothing_added_in_hse06": "6 of 6", "level_of_that_electron_above_valence_edge_in_hse06_ev": {"mean": 3.75, "standard_deviation": 0.5, "sites": 6}}, "run_times": ["a batch of r²SCAN relaxations in our DFT code, 120 runs (110 atoms): 11 to 732 s each on 16 vCPUs (AMD EPYC, Intel Xeon).", "a batch of r²SCAN single points in our DFT code, 6 runs (110 atoms): 8 to 13 s each on 16 vCPUs (AMD EPYC).", "a batch of HSE06 relaxations in our DFT code, 39 runs (110 atoms): 54 to 1,200 s each on 16 vCPUs (AMD EPYC).", "a batch of HSE06 single points in our DFT code, 12 runs (110 atoms): 23 to 871 s each on 16 vCPUs (AMD EPYC, Intel Xeon)."]}